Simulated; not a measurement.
{"formula": "NaCeGa4S8", "space_group": "Fddd", "property": "a calculation that gave no result", "of": {"calculation": "a calculation of effective masses"}, "method": {"name": "a calculation of effective masses, for the crystal as relaxed in r²SCAN", "program": "dft"}, "notes": ["The remaining notes are on the crystal's structure and ground state.", "r²SCAN leaves the 4f electron of trivalent Ce at the Fermi level, which can make an insulator a metal. A partly filled 4f shell has several states in r²SCAN, and a calculation can end in one that is up to 0.1 eV per atom above the lowest.", "Beside the open 4f shell of trivalent Ce, Eu or Yb, the gap in r²SCAN usually opens at the 4f levels, and was 4 to 8 times too narrow in our tests on five oxides.", "r²SCAN can choose the wrong magnetic order, or give one to a crystal that really has none."], "structure": {"origin_choice": 2, "cell": {"a": 12.19, "b": 20.309, "c": 20.409}, "sites": [["Na", "16g", 0.125, 0.125, 0.3719], ["Ce", "8a", 0.125, 0.125, 0.125], ["Ce", "8b", 0.125, 0.125, 0.625], ["Ga", "32h", 0.0854, 0.3049, 0.2504], ["Ga", "32h", 0.1245, 0.2611, 0.7522], ["S", "32h", 0.0026, 0.3436, 0.4972], ["S", "32h", 0.0033, 0.002, 0.0842], ["S", "32h", 0.0044, 0.0024, 0.5838], ["S", "32h", 0.0149, 0.0807, 0.7505]], "relaxed_in": "r²SCAN", "starting_structure": "a calculated one from the Materials Project"}, "ground_state": {"method": "r²SCAN", "program": "dft", "energy_above_hull_meV_per_atom": 0, "magnetic_order": "antiferromagnetic"}, "notes_on_the_results": {"notes": ["It was stopped before it finished."]}, "run_times": {"this_calculation": ["r²SCAN single point with band energies, with its SCF unconverged, 20 runs (112 atoms, 16 k-points, spin-polarised): from 44 min (bands at 10 k-points) to 3.5 h (bands at 108 k-points) on 16 vCPUs, summing to 37 h.", "r²SCAN single point with band energies, 7 runs (112 atoms, 16 k-points, spin-polarised): from 97 min (bands at 10 k-points) to 3.8 h (bands at 108 k-points) on 32 vCPUs, summing to 20 h.", "BoltzTraP2, band interpolation and Boltzmann transport (112 atoms, 36 bands, 10 irreducible k-points): 3 s on 4 vCPUs (AMD EPYC).", "Together these used 1233 vCPU-hours."]}}